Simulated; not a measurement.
{"formula": "Sm3CuSnS7", "space_group": "P6_3", "property": "electronic permittivity and Born charges", "method": {"name": "HSE06 perturbation theory, with the ions held, on the structure from r²SCAN", "program": "our DFT code", "known_error": "In our tests of HSE06 on 19 crystals without moments, the electronic permittivity was typically 2% from the measured one, and at worst 35% too low, but no tested crystal had 4f in the core."}, "notes": ["The indices and the reflectance, at normal incidence, hold well below the gap and above the vibrations, and the polarisability is by Clausius and Mossotti's relation. A single permittivity is a mean over directions, and the single index and the reflectance follow from the mean electronic permittivity. The principal indices are listed lowest first, and the birefringence is their spread.", "Tensors have x along a and y in the plane of a and b, and a Born tensor is that of the atom at its site's listed position, with a row for each direction of the field. An element's sites are numbered in the structure's order.", "The structure's stability wasn't tested in HSE06.", "The values leave out spin–orbit coupling.", "The remaining notes are on the crystal's structure and ground state.", "Sm is calculated as trivalent, with its 4f electrons held in the core, so their moment and levels are left out. Its PAW file is pslibrary's, regenerated with an added f projector that was set by agreement with VASP.", "Sm's empty 4f level may really lie below the conduction band, and narrow the gap.", "r²SCAN puts Cu's and Ag's filled d levels too high, so such a compound's gap is typically 0.6 to 1.1 eV too narrow, and can close.", "The ground state's values with spin–orbit coupling are our DFT code's without it, plus the changes that VASP finds in r²SCAN, since our DFT code can't add it with our PAW files that hold 4f electrons in the core."], "caution": "Some of these results are doubtful; see the notes after them.", "values": {"electronic_permittivity": 6.63, "refractive_index": 2.58, "principal_refractive_indices": [2.555, 2.586, 2.586], "birefringence": 0.031, "reflectance_below_the_gap": 0.194, "electronic_polarisability_Å3_per_formula_unit": 41.5, "electronic_permittivity_tensor": [[6.69, 0, 0], [0, 6.69, 0], [0, 0, 6.53]], "born_charges_e": [{"site": "Sm", "mean": 4.1, "tensor": [[3.57, -0.11, 0.23], [0, 4.97, 0.41], [0.11, -0.21, 3.78]]}, {"site": "Cu", "mean": 0.28, "tensor": [[0.3, -0.04, 0], [0.04, 0.3, 0], [0, 0, 0.25]]}, {"site": "Sn", "mean": 3.31, "tensor": [[3.18, 0.12, 0], [-0.12, 3.18, 0], [0, 0, 3.56]]}, {"site": "S1", "mean": -2.27, "tensor": [[-2.13, -0.05, 0], [0.05, -2.13, 0], [0, 0, -2.54]]}, {"site": "S2", "mean": -2.21, "tensor": [[-2.43, 0.18, 0.12], [0.23, -2.29, -0.13], [0.39, -0.04, -1.91]]}, {"site": "S3", "mean": -2.34, "tensor": [[-2.96, -0.05, 0.11], [-0.19, -1.75, -0.33], [0.08, -0.23, -2.29]]}]}, "structure": {"cell": {"a": 9.921, "c": 6.256}, "sites": [["Sm", "6c", 0.1484, 0.3596, 0], ["Cu", "2a", 0, 0, 0.0981], ["Sn", "2b", "1/3", "2/3", 0.4317], ["S", "2b", "1/3", "2/3", 0.8114], ["S", "6c", 0.0851, 0.5645, 0.2585], ["S", "6c", 0.1103, 0.2574, 0.5715]], "relaxed_in": "r²SCAN", "starting_structure": "a calculated one from the Materials Project"}, "ground_state": {"method": "r²SCAN", "program": "our DFT code", "energy_above_hull_meV_per_atom": 0, "magnetic_order_without_4f_moments": "none"}, "notes_on_the_results": {"notes": ["The field's k-mesh was a little too coarse. So HSE06's response is corrected by two thirds of the change that r²SCAN shows from that mesh to a converged one, since HSE06's electronic permittivity changed by about that share in our tests. Uncorrected, the mean electronic permittivity is 6.51."]}, "run_times": {"this_property": ["Our DFT code, HSE06 single point (24 atoms, 12 k-points): 84 s on 16 vCPUs (AMD EPYC).", "Our DFT code, HSE06 DFPT permittivity and Born charges with their ground state (24 atoms, 12 k-points): 11 min on 32 vCPUs (Intel Xeon).", "Our DFT code, r²SCAN DFPT permittivity and Born charges with their ground state, 2 runs (24 atoms): 64 s (12 k-points) and 6.8 min (45 k-points, 288-point k-mesh for the field's response in a reduced basis) on 16 vCPUs (AMD EPYC).", "Together these used 8.2 vCPU-hours."]}}